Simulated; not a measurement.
{"formula": "SrCaZnSb2", "space_group": "Cmc2_1", "property": "band gap under pressure", "method": {"name": "r²SCAN+rVV10, from cells of slightly less and more volume with the shape and atoms relaxed, at 0 K", "program": "dft", "known_error": "In our tests of r²SCAN on nine mostly stiff crystals without moments, the gap's dE/d ln V was on average 1.0 eV from the measured one and its dE/dP 7 meV per GPa, though a soft crystal's error per GPa can be many times that."}, "notes": ["The slopes leave out spin–orbit coupling, which can change them.", "The remaining notes are on the crystal's structure and ground state.", "With spin–orbit coupling a gap in r²SCAN+rVV10 is usually too narrow, so it needn't be nearer the real one than the gap without."], "caution": "The crystal's structure or ground state is in some doubt; see the notes after the results.", "values": {"gap_slope_with_pressure_meV_per_GPa": -77.2, "gap_slope_with_log_volume_eV": 3.1, "least_direct_gap_slope_with_log_volume_eV": 2.29, "hydrostatic_bulk_modulus_GPa": 40.1}, "structure": {"cell": {"a": 4.585, "b": 17.621, "c": 7.234}, "sites": [["Sr", "4a", 0, 0.202, 0], ["Ca", "4a", 0, 0.0168, 0.282], ["Zn", "4a", 0, 0.41, 0.1233], ["Sb", "4a", 0, 0.1629, 0.5261], ["Sb", "4a", 0, 0.4365, 0.5027]], "relaxed_in": "r²SCAN+rVV10", "starting_structure": "a calculated one from the Open Quantum Materials Database"}, "ground_state": {"method": "r²SCAN+rVV10", "program": "dft", "energy_above_hull_meV_per_atom": 0, "band_gap_eV": 0.4, "band_gap_with_spin_orbit_eV": 0.25, "magnetic_order": "none"}, "notes_on_the_results": {"notes": ["With 1% less and more volume (steps of 0.01 in ln V), and the shape and atoms relaxed, the pressure changes by +0.41 and −0.39 GPa, which is a bulk modulus of 40.1 GPa. Each 1% of volume changes a by 0.16%, b by 0.30% and c by 0.54%.", "The r²SCAN+rVV10 gap changes by −31 meV when squeezed and by +31 meV when stretched, so dE/d ln V is 3.10 eV and dE/dP is −77.2 meV per GPa.", "The least direct gap changes by −23 meV when squeezed and by +23 meV when stretched, so its dE/d ln V is 2.29 eV and its dE/dP is −57.1 meV per GPa.", "The remaining notes are on the crystal's structure and ground state.", "In r²SCAN+rVV10, a gap as narrow as this crystal's is often half the real one, or less."]}, "run_times": {"this_property": ["r²SCAN+rVV10 relaxation in a fixed cell, 8 runs (10 atoms, 160 k-points): from 14 s (3 steps) to 42 s (4 steps) on 16 vCPUs (AMD EPYC), summing to 3.3 min.", "r²SCAN+rVV10 single point with band energies, 3 runs (10 atoms, 120 k-points): from 13 s (bands at 35 k-points) to 13 s (bands at 31 k-points) on 16 vCPUs (AMD EPYC), summing to 39 s.", "Together these used 63 vCPU-minutes."]}}